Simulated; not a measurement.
{"formula": "AgMg2InTe4", "space_group": "I-42m", "property": "dielectric response", "method": {"name": "r²SCAN perturbation theory for the field, and r²SCAN+rVV10 finite displacements for the vibrations, at 0 K", "program": "dft", "known_error": "In our tests against measurements, in r²SCAN, electronic permittivities over 5, in transition metals' compounds, were typically 16% too high (12 crystals), and static ones under 20 in those compounds were 13% off (10, mostly measured at room temperature)."}, "notes": ["The indices and the reflectance, at normal incidence, hold well below the gap and above the vibrations, and the polarisability is by Clausius and Mossotti's relation. A single permittivity is a mean over directions, and the single index and the reflectance follow from the mean electronic permittivity. The principal indices are listed lowest first, and the birefringence is their spread.", "Tensors have x along a and y in the plane of a and b, and a Born tensor is that of the atom at its site's listed position, with a row for each direction of the field.", "The listed frequencies are harmonic, at Γ and transverse, with each degenerate set given once. Stability away from Γ wasn't calculated.", "The static permittivity is for a cell that keeps its shape, so it leaves out any part from a piezoelectric strain.", "The values leave out spin–orbit coupling.", "The remaining notes are on the crystal's structure and ground state.", "r²SCAN+rVV10 puts Cu's and Ag's filled d levels too high, so such a compound's gap is typically 0.6 to 1.1 eV too narrow, and can close.", "With spin–orbit coupling a gap in r²SCAN+rVV10 is usually too narrow, so it needn't be nearer the real one than the gap without."], "structure": {"cell": {"a": 6.483, "c": 12.724}, "sites": [["Ag", "2a", 0, 0, 0], ["Mg", "4d", 0, 0.5, 0.25], ["In", "2b", 0, 0, 0.5], ["Te", "8i", 0.2496, 0.2496, 0.1259]], "relaxed_in": "r²SCAN+rVV10", "starting_structure": "a calculated one from the Alexandria database"}, "values": {"static_permittivity": 8.9, "electronic_permittivity": 6.68, "ionic_permittivity": 2.23, "refractive_index": 2.58, "principal_refractive_indices": [2.56, 2.596, 2.596], "birefringence": 0.036, "reflectance_below_the_gap": 0.195, "electronic_polarisability_Å3_per_formula_unit": 41.8, "static_permittivity_tensor": [[8.79, 0, 0], [0, 8.79, 0], [0, 0, 9.14]], "electronic_permittivity_tensor": [[6.74, 0, 0], [0, 6.74, 0], [0, 0, 6.55]], "born_charges_e": [{"site": "Ag", "mean": 1.07, "tensor": [[1.13, 0, 0], [0, 1.13, 0], [0, 0, 0.96]]}, {"site": "Mg", "mean": 1.92, "tensor": [[1.84, -0.29, 0], [0.29, 1.84, 0], [0, 0, 2.09]]}, {"site": "In", "mean": 2.67, "tensor": [[2.7, 0, 0], [0, 2.7, 0], [0, 0, 2.61]]}, {"site": "Te", "mean": -1.9, "tensor": [[-1.88, -0.01, 0.32], [-0.01, -1.88, 0.32], [0.13, 0.13, -1.94]]}], "infrared_active_frequencies_cm-1": [37, 46, 62, 120, 121, 166, 169, 246, 253, 259], "permittivity_that_each_adds": [0.02, 0.08, 0.01, 0.14, 0.23, 0.49, 0.19, 0.62, 0.08, 0.37], "other_optical_frequencies_cm-1": [69, 117, 118, 132, 235], "highest_polar_longitudinal_frequency_cm-1": 281}, "ground_state": {"method": "r²SCAN+rVV10", "program": "dft", "energy_above_hull_meV_per_atom": 9, "magnetic_order": "none"}, "notes_on_the_results": {"notes": ["Of the 2.23 that the ions add to the mean permittivity, 0.62 comes from the vibration at 246 cm⁻¹ (kinetic energy 83% Mg and 16% Te), 0.49 from that at 166 cm⁻¹ (55% In and 45% Te) and 0.37 from that at 259 cm⁻¹ (93% Mg). The lowest vibration that adds 0.1 or more is at 120 cm⁻¹ (49% Te and 47% Ag), and adds 0.14. The polar vibrations' mean frequency, weighted by what each adds and taken over inverse squares, is 175 cm⁻¹. That leaves out those under 62 cm⁻¹, which together add only 0.10.", "The lowest optical vibration's kinetic energy is 58% Te and 32% Ag, and the highest one's 93% Mg."]}, "run_times": {"this_property": ["r²SCAN+rVV10 finite-difference Γ-point phonons with their ground state (8 atoms, 75 k-points): 2.7 min on 16 vCPUs (AMD EPYC).", "r²SCAN DFPT permittivity and Born charges with their ground state (8 atoms, 75 k-points, 144-point k-mesh for the field's response in a reduced basis): 4.6 min on 16 vCPUs (Intel Xeon).", "Together these used 2.0 vCPU-hours."]}}